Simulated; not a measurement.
{"formula": "Li2O", "space_group": "P4_2/mnm", "property": "Seebeck coefficient against doping and temperature", "of": {"carriers": "electrons"}, "method": {"name": "Boltzmann equation at a constant relaxation time, on r²SCAN's bands with spin–orbit coupling", "program": "The DFT code and BoltzTraP2 26.3.1", "known_error": "In our only tests with gaps over 1 eV in r²SCAN, on three oxides and TiCoSb, whose gaps reach 2.2 eV, it fell short of all 14 measured coefficients, typically by a third."}, "notes": ["BoltzTraP2 interpolated the bands from 133 k-points that symmetry leaves distinct, and misses further points near the edges by about 1 meV.", "Each mass is that of one parabolic band with as many electrons and the same conductivity or Seebeck coefficient.", "The values without an axis are for grains of all orientations side by side.", "While one sign of carrier conducts, the coefficient depends on how the relaxation time changes with energy, and not on its length. The second set of values has scattering in proportion to the density of states, which in doped crystals missed measurements by more, nearly always falling short, and sometimes had the wrong sign.", "The highest power factor is sought among the dopings of 10¹⁷ to 10²¹ per cm³ that give the coefficient the carriers' own sign, and leave the Fermi level within 0.5 eV of the gap.", "Doping only moves the Fermi level in the static crystal's bands, which is crude at 10²¹ per cm³. Phonon drag and polarons are left out, and whether the crystal can be so doped or so heated isn't calculated.", "The remaining notes are on the crystal's structure and ground state.", "The gap in r²SCAN is typically 20 to 30% too narrow, by our tests."], "values": {"net_doping_per_cm3": [1e+18, 1e+19, 1e+20, 1e+21], "seebeck_coefficient_microvolt_per_K": {"300 K": [-488, -293, -121, -30], "600 K": [-580, -383, -195, -60], "900 K": [-634, -436, -243, -87]}, "seebeck_coefficient_with_scattering_by_density_of_states_microvolt_per_K": {"300 K": [-427, -238, -87, -17], "600 K": [-528, -332, -151, -35], "900 K": [-582, -385, -196, -53]}, "seebeck_coefficient_by_axis_microvolt_per_K": {"a": {"300 K": [-488, -293, -121, -30], "600 K": [-580, -383, -194, -59], "900 K": [-633, -436, -243, -86]}, "c": {"300 K": [-487, -293, -121, -31], "600 K": [-581, -384, -196, -61], "900 K": [-635, -438, -245, -89]}}, "conductivity_over_relaxation_time_1e18_per_ohm_m_s": {"300 K": [0.047, 0.47, 4.6, 42], "600 K": [0.046, 0.46, 4.5, 42], "900 K": [0.045, 0.45, 4.4, 41]}, "conductivity_over_relaxation_time_by_axis_1e18_per_ohm_m_s": {"a": {"300 K": [0.055, 0.55, 5.4, 49], "600 K": [0.054, 0.54, 5.3, 49], "900 K": [0.052, 0.52, 5.2, 48]}, "c": {"300 K": [0.03, 0.3, 3.0, 28], "600 K": [0.029, 0.29, 2.9, 27], "900 K": [0.029, 0.29, 2.9, 27]}}, "fermi_level_above_the_conduction_band_bottom_eV": {"300 K": [-0.08, -0.01, 0.08, 0.36], "600 K": [-0.21, -0.09, 0.05, 0.35], "900 K": [-0.37, -0.19, 0.0, 0.34]}, "conductivity_mass_in_electron_masses": {"300 K": [0.6, 0.6, 0.61, 0.67], "600 K": [0.62, 0.62, 0.62, 0.68], "900 K": [0.63, 0.63, 0.64, 0.69]}, "seebeck_mass_in_electron_masses": {"300 K": [0.96, 0.96, 0.98, 1.0], "600 K": [0.98, 0.98, 0.99, 1.0], "900 K": [0.99, 0.99, 0.99, 1.0]}, "highest_power_factor_over_relaxation_time_1e10_W_per_m_K2_s": {"300 K": 6.8, "600 K": 19, "900 K": 34}, "doping_at_that_power_factor_per_cm3": {"300 K": 8e+19, "600 K": 2e+20, "900 K": 4e+20}, "seebeck_coefficient_at_that_power_factor_microvolt_per_K": {"300 K": -133, "600 K": -135, "900 K": -135}, "gap_of_these_bands_eV": 4.24}, "structure": {"cell": {"a": 4.278, "c": 3.06}, "sites": [["Li", "4f", 0.3122, 0.3122, 0], ["O", "2a", 0, 0, 0]], "relaxed_in": "r²SCAN", "starting_structure": "a calculated one from the Open Quantum Materials Database"}, "ground_state": {"method": "r²SCAN", "program": "dft", "energy_above_hull_meV_per_atom": 73, "magnetic_order": "none"}, "notes_on_the_results": {"notes": ["The bands have a gap of 4.24 eV, against a gap of 4.24 eV without spin–orbit coupling.", "Within 0.3 eV of their bottom, the conduction bands have minima at Γ (one valley, shared by 2 bands).", "The remaining notes are on the crystal's structure and ground state.", "The crystal lies 73 meV per atom above another structure of this formula, a measured one (COD 4121514) in space group Fm-3m."]}, "run_times": {"this_property": ["r²SCAN+SOC single point with band energies, 3 runs (6 atoms, 160 k-points): from 12 s (bands at 19 k-points) to 16 s (bands at 80 k-points) on 4 vCPUs (Intel Xeon), summing to 43 s.", "BoltzTraP2, band interpolation and Boltzmann transport (6 atoms, 6 bands, 133 irreducible k-points): 9 s on 4 vCPUs (AMD EPYC).", "BoltzTraP2, band interpolation and search for valleys (6 atoms, 6 bands, 133 irreducible k-points): 4 s on 4 vCPUs (AMD EPYC).", "Together these used 3.7 vCPU-minutes."]}}